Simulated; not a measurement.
{"formula": "Ag2GaBO4", "space_group": "I-4", "property": "point defect", "of": {"defect": "Sr on Ag's site", "site": ["Ag", "2a", 0, 0, 0]}, "method": {"name": "HSE06 supercell at one k-point, with the atoms held where r²SCAN left them after a search in PBEsol, and corrected for its size", "program": "VASP 6.6.1, with our DFT code for the band gap and the permittivities, and pydefect 0.10.1 for the correction", "known_error": "Twenty donors' levels were 0.13 eV from measured ones on average, but the eight deeper than 0.1 eV were 0.3 off and the worst 1.2."}, "notes": ["Only the nearest neighbours are listed, so longer bonds may be left out.", "A shallow level's depth isn't the hybrid's own, since the model takes its mass and permittivity from the study in r²SCAN.", "The remaining notes are on the crystal's structure and ground state.", "r²SCAN puts Cu's and Ag's filled d levels too high, so such a compound's gap is typically 0.8 to 1.5 eV too narrow, and can close."], "caution": "Some of these results are doubtful; see the notes after them.", "structure": {"cell": {"a": 4.894, "c": 7.507}, "sites": [["Ag", "2a", 0, 0, 0], ["Ag", "2c", 0, 0.5, 0.25], ["Ga", "2b", 0, 0, 0.5], ["B", "2d", 0, 0.5, 0.75], ["O", "8g", 0.1277, 0.2842, 0.6385]], "relaxed_in": "r²SCAN", "starting_structure": "a calculated one from the Alexandria database"}, "values": {"host_band_gap_eV": 2.07, "stable_charges": [1, 0], "further_charges_may_be_stable": true, "transition_levels": [{"charges": "+1/0", "above_valence_band_eV": 2.04, "below_conduction_band_eV": 0.04, "kind": "shallow donor"}]}, "ground_state": {"method": "r²SCAN", "program": "our DFT code", "energy_above_hull_meV_per_atom": 77, "magnetic_order": "none"}, "notes_on_the_results": {"notes": ["Charges from +1 to −1 were calculated, in a supercell of 64 atoms whose images lie 9.8 Å apart. There, at one mean-value k-point, away from Γ, VASP relaxed eight defect structures with PBEsol, and then, with r²SCAN, the best at each charge that the defect held. A relaxation stops, often at its first step in the second functional, once it is predicted to gain under 4 meV more in the first or 8 meV in the second, and that gain is counted. One that runs out of steps may have up to 50 meV left. The size correction (after Kumagai and Oba) uses a static permittivity of 10.7 to 11.7 by axis. Of two sites it is on the one that is lowest at a charge of +1, by 0.08 eV in PBEsol. Its other charges were started only there, and on another site its levels may differ.", "VASP then ran HSE06 on two of the defect's structures and on the perfect cell, with the atoms held. Those are the states that were stable in r²SCAN or might become so, and the hybrid hasn't tested any other charge. The valence-band top is the perfect cell's highest level, moved by r²SCAN's step from its k-point to the true top, and the gap of 2.1 eV is HSE06's by our DFT code.", "As the Fermi level rises through the gap, the defect's charge goes from +1 to 0. (+1/0) is shallow: no deeper state of its electron was found, and a hydrogen-like model with a calculated band mass of 0.32 free-electron masses binds it by roughly 0.036 eV. No negative state was found to be stable in the gap.", "Counting from the valence-band top, the study from r²SCAN's energies, in the same gap, has (+1/0) shallow, about 0.036 eV from the conduction-band bottom by a hydrogen-like model.", "At a charge of +1, it has 8 O at 2.38 to 2.88 Å, where Ag had 4 O at 2.35 Å.", "In HSE06 some of the charge is in a band at a charge of 0, so that state is left out.", "At a charge of −1 the extra electrons spread widely from each of the search's usual starting structures that settled in PBEsol, whose conduction band lies too low. So two distorted starting structures were relaxed again at a k-point where that band lies 0.88 eV higher. None gave a settled structure with those electrons localised in the gap. A DX centre isn't ruled out.", "These further numbers aren't settled. A state at a charge of 0 isn't counted, since some of the charge is in a band. If it is counted, then by HSE06's own states, at +1 and 0, (+1/0) lies 0.62 eV inside the conduction band. The energy of so spread an electron depends on the cell. At its one k-point, the perfect crystal's lowest empty level lies 0.88 eV above the conduction-band bottom, and the electron gains up to 0.18 eV by exchange with itself."]}, "run_times": {"this_property": ["Our DFT code, r²SCAN single point (8 atoms, 5×5×5 k-mesh): 5 s on 4 vCPUs (Intel Xeon 6975P-C).", "Our DFT code, HSE06 single point with band energies (8 atoms, 6×6×6 k-mesh, bands at 2 k-points): 30 s on 16 vCPUs (AMD EPYC).", "Our DFT code, r²SCAN single point with band energies (8 atoms, 6×6×6 k-mesh, bands at 4 k-points): 11 s on 4 vCPUs (Intel Xeon Platinum 8175M).", "Our DFT code, r²SCAN DFPT Γ-point phonons, permittivity and Born charges with their ground state (8 atoms, 245 k-points, further k-points of its own for the field's response): 1.9 min on 4 vCPUs (Intel Xeon 6975P-C).", "pydefect, finite-size charge corrections, 8 runs: 2 to 3 s each on 4 vCPUs (AMD EPYC), summing to 22 s.", "Its runs, timed or not, include those on the perfect crystal, and the semilocal search for the defect's structures."]}}